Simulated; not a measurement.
{"formula": "CsNaTe", "space_group": "P4/nmm", "property": "point defect", "of": {"defect": "interstitial H"}, "method": {"name": "HSE06 supercell at one k-point, with the atoms held where r²SCAN+rVV10 left them after a search in PBEsol, and corrected for its size", "program": "VASP 6.6.1, with our DFT code for the band gap and the permittivities, and pydefect 0.10.1 for the correction", "known_error": "Hydrogen's levels were 0.09 eV from measured ones on average in eight semiconductors."}, "notes": ["Charges from +1 to −1 were calculated, in a supercell of 48 atoms whose images lie 13.6 Å apart. There, at one mean-value k-point, away from Γ, VASP relaxed ten defect structures with PBEsol, and then, with r²SCAN+rVV10, the best at each charge that the defect held. A relaxation stops, often at its first step in the second functional, once it is predicted to gain under 4 meV more in the first or 8 meV in the second, and that gain is counted. One that runs out of steps may have up to 50 meV left. The size correction (after Kumagai and Oba) uses a static permittivity of 7.3 to 7.6 by axis.", "Only its likeliest places were calculated, so a lower one may have been missed. Only the nearest neighbours are listed, so longer bonds may be left out.", "The remaining notes are on the crystal's structure and ground state.", "The gap in r²SCAN+rVV10 is typically 20 to 30% too narrow, by our tests.", "With spin–orbit coupling a gap in r²SCAN+rVV10 is usually too narrow, so it needn't be nearer the real one than the gap without."], "caution": "Some of these results are doubtful; see the notes after them.", "structure": {"origin_choice": 2, "cell": {"a": 5.278, "c": 8.508}, "sites": [["Cs", "2c", 0.25, 0.25, 0.3449], ["Na", "2a", 0.75, 0.25, 0], ["Te", "2c", 0.25, 0.25, 0.7998]], "relaxed_in": "r²SCAN+rVV10", "starting_structure": "a calculated one from the Materials Project"}, "values": {"host_band_gap_eV": 2.9, "stable_charges": [1, -1], "transition_levels": [{"charges": "+1/-1", "above_valence_band_eV": 1.55, "below_conduction_band_eV": 1.34}]}, "ground_state": {"method": "r²SCAN+rVV10", "program": "our DFT code", "energy_above_hull_meV_per_atom": 0, "magnetic_order": "none"}, "notes_on_the_results": {"notes": ["VASP then ran HSE06 on three of the defect's structures and on the perfect cell, with the atoms held. Those are the states that were stable in r²SCAN or might become so, and the hybrid hasn't tested any other charge. The valence-band top is the perfect cell's highest level, moved by r²SCAN's step from its k-point to the true top, and the gap of 2.9 eV is HSE06's by our DFT code. These values leave out spin–orbit coupling, which narrows the ground state's gap by 0.25 eV.", "As the Fermi level rises through the gap, the defect's charge goes from +1 to −1. (+1/−1) lies 1.55 eV above the valence-band top and 1.34 eV below the conduction-band bottom. It takes more than one electron at once (negative U), and there the charge 0 lies 0.47 eV higher.", "Counting from the valence-band top, the study from r²SCAN+rVV10's energies, in the same gap, has (+1/−1) at 1.48 eV.", "At a charge of +1, it has 1 Te at 1.71 Å. At a charge of −1, it has 4 Cs at 2.76 to 2.81 Å.", "HSE06 often makes so wide a gap too narrow, by a few tenths of an eV or, in the widest, by over 2 eV, so levels may lie further from one edge or both than is given, and one just inside the true gap may be missed.", "The remaining notes are on the crystal's structure and ground state.", "Learned potentials relaxed some other structures of this formula and put them higher, and DFT didn't calculate them, so one may still be lower."]}, "run_times": {"this_property": ["Our DFT code, r²SCAN single point, 2 runs (6 atoms): 7 s (36 k-points) and 8 s (150 k-points) on 4 vCPUs (AMD EPYC).", "Our DFT code, r²SCAN single point with band energies, 2 runs (6 atoms, 36 k-points): 8 s (bands at 12 k-points) and 12 s (bands at 46 k-points) on 4 vCPUs (AMD EPYC).", "Our DFT code, HSE06 single point with band energies (6 atoms, 75 k-points, bands at 2 k-points): 43 s on 16 vCPUs (Intel Xeon).", "Our DFT code, r²SCAN single point with band energies (6 atoms, 72 k-points, bands at 4 k-points): 13 s on 4 vCPUs (Intel Xeon).", "Our DFT code, r²SCAN DFPT Γ-point phonons, permittivity and Born charges with their ground state (6 atoms, 64 k-points, further k-points of its own for the field's response): 15 s on 16 vCPUs (AMD EPYC).", "pydefect, finite-size charge corrections, 12 runs: 2 to 3 s each on 4 vCPUs, summing to 31 s.", "Its runs, timed or not, include those on the perfect crystal, and the semilocal search for the defect's structures."]}}